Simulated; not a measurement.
{"formula": "La2MgPtO6", "space_group": "P2_1/c", "property": "point defect", "of": {"defect": "N on O's site", "site": ["O", "4e", 0.2567, 0.7087, 0.0443]}, "method": {"name": "HSE06 supercell at one k-point, with the atoms held where r²SCAN left them after a search in PBEsol, and corrected for its size", "program": "VASP 6.6.1, with our DFT code for the band gap and the permittivities, and pydefect 0.10.1 for the correction", "known_error": "Only two deep acceptors' levels were checked, which were 0.06 and 0.13 eV deeper than measured."}, "notes": ["Each charge's spin was chosen at a k-point that splits degenerate levels, and in PBEsol unless another came close there, so a higher one may be the true one. Only the nearest neighbours are listed, so longer bonds may be left out.", "In such a compound of Pt, HSE06's gap may be too wide as well as too narrow, and the levels' depths err with it.", "The remaining notes are on the crystal's structure and ground state.", "In our tests on compounds of Rh, Ir, Pd, Pt or Au with oxygen or a halogen, the gap in r²SCAN was typically 30 to 50% narrower than HSE06's, which may itself be too wide."], "structure": {"cell": {"a": 5.589, "b": 5.642, "c": 9.692, "beta": 125.23}, "sites": [["La", "4e", 0.2589, 0.0414, 0.7498], ["Mg", "2a", 0, 0, 0], ["Pt", "2d", 0.5, 0, 0.5], ["O", "4e", 0.1695, 0.0187, 0.2519], ["O", "4e", 0.2567, 0.7087, 0.0443], ["O", "4e", 0.3372, 0.2129, 0.0446]], "relaxed_in": "r²SCAN", "starting_structure": "a calculated one from the Open Quantum Materials Database"}, "values": {"host_band_gap_eV": 3.9, "stable_charges": [1, 0, -1], "transition_levels": [{"charges": "+1/0", "above_valence_band_eV": 0.91, "below_conduction_band_eV": 2.99}, {"charges": "0/-1", "above_valence_band_eV": 1.68, "below_conduction_band_eV": 2.22}]}, "ground_state": {"method": "r²SCAN", "program": "our DFT code", "energy_above_hull_meV_per_atom": 0, "magnetic_order": "none"}, "notes_on_the_results": {"notes": ["Charges from +1 to −1 were calculated, in a supercell of 80 atoms whose images lie 11.2 Å apart. There, at one mean-value k-point, away from Γ, VASP relaxed eleven defect structures with PBEsol, and then, with r²SCAN, the best at each charge that the defect held. A relaxation stops, often at its first step in the second functional, once it is predicted to gain under 4 meV more in the first or 8 meV in the second, and that gain is counted. One that runs out of steps may have up to 50 meV left. The size correction (after Kumagai and Oba) uses a static permittivity of 18.6 to 19.2 by axis. Of three sites it is on the one that is lowest at a charge of −1, by 0.01 and 0.02 eV in PBEsol. Its other charges were started only there, and on another site its levels may differ.", "VASP then ran HSE06 on three of the defect's structures and on the perfect cell, with the atoms held. Those are the states that were stable in r²SCAN or might become so, and the hybrid hasn't tested any other charge. The valence-band top is the perfect cell's highest level, moved by r²SCAN's step from its k-point to the true top, and the gap of 3.9 eV is HSE06's by our DFT code. These values leave out spin–orbit coupling, which narrows the ground state's gap by 0.09 eV.", "As the Fermi level rises through the gap, the defect's charge goes from +1 to 0, then −1. (+1/0) lies 0.91 eV above the valence-band top and 2.99 eV below the conduction-band bottom. (0/−1) lies 1.68 eV above the valence-band top and 2.22 eV below the conduction-band bottom.", "Counting from the valence-band top, the study from r²SCAN's energies, in the same gap, has (+1/0) at 1.15 eV; (0/−1) at 1.75 eV.", "At a charge of −1, it has 1 Pt at 2.02 Å, 1 Mg at 2.06 Å and 3 La at 2.39 to 2.69 Å, where O had 1 Pt at 2.02 Å, 1 Mg at 2.06 Å and 3 La at 2.44 to 2.80 Å. At a charge of 0, with one unpaired electron and 67% of the atoms' spin on one N, it has 1 Pt at 1.95 Å, 1 Mg at 2.12 Å and 3 La at 2.53 to 2.82 Å, where O had 1 Pt at 2.02 Å, 1 Mg at 2.06 Å and 3 La at 2.44 to 2.80 Å. At a charge of +1, with two unpaired electrons and 84% of the atoms' spin on one N and one Pt, it has 1 Pt at 1.87 Å, 1 Mg at 2.17 Å and 3 La at 2.66 to 2.86 Å, where O had 1 Pt at 2.02 Å, 1 Mg at 2.06 Å and 3 La at 2.44 to 2.80 Å."]}, "run_times": {"this_property": ["Our DFT code, r²SCAN single point (20 atoms, 36 k-points): 13 s on 4 vCPUs (AMD EPYC).", "Our DFT code, HSE06 single point with band energies (20 atoms, 32 k-points, bands at 1 k-point): 1.9 min on 16 vCPUs (AMD EPYC).", "Our DFT code, r²SCAN single point with band energies (20 atoms, 72 k-points, bands at 4 k-points): 22 s on 4 vCPUs (AMD EPYC).", "Our DFT code, r²SCAN DFPT Γ-point phonons, permittivity and Born charges with their ground state (20 atoms, 75 k-points, further k-points of its own for the field's response): 63 s on 16 vCPUs (AMD EPYC).", "pydefect, finite-size charge corrections, 13 runs: 2 to 3 s each on 4 vCPUs (Intel Xeon), summing to 29 s.", "Its runs, timed or not, include those on the perfect crystal, and the semilocal search for the defect's structures."]}}